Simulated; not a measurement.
{"series": "Ions by the loss of Me from BMeX, in the gas", "what_changes": "the ligand X", "about": "These values are gathered from the members' own records, and the series may have further members that aren't given here. A pair of members is compared in the methods that have both. The methods disagree on it if two put it in opposite orders, each by more than any stated margin, and it's otherwise too close to tell if one is within that margin. Signs are counted likewise. A percentage is null where the mean size is within the margin. Agreement between methods doesn't show that they're right.", "quantities": [{"quantity": "the threshold at 0 K of dissociative attachment, with the electron on what is lost, in eV", "methods_and_checks": ["A threshold is the least energy that an electron has to bring for the parts at rest, with no barrier or resonance calculated, and a negative one means that the step gives out energy. Single points in PySCF, in a triple-zeta basis with diffuse functions (quadruple zeta for CCSD(T)), on ωB97X-D3(BJ) structures, with a shared spin–orbit shift and, unless the value is vertical, zero-point energy. A member may never have been made. Each ion has the lowest form that any start reached. Other isomers weren't searched for, and may lie lower. Thresholds of attachment aren't checked against measurements."], "members": [{"member": "e⁻ + BHMe → BH + CH3⁻ (X = H)", "ωB97M-V": 3.51, "PBE0-D3(BJ)": 3.96, "r²SCAN-D4": 4.04, "B2GP-PLYP-D3(BJ)": 3.69, "CCSD(T)": 3.37}, {"member": "e⁻ + BMe2 → BMe + CH3⁻ (X = Me)", "ωB97M-V": 3.07, "PBE0-D3(BJ)": 3.52, "r²SCAN-D4": 3.56, "B2GP-PLYP-D3(BJ)": 3.28, "CCSD(T)": 2.99}, {"member": "e⁻ + BMeEt → BEt + CH3⁻ (X = Et)", "ωB97M-V": 3.13, "PBE0-D3(BJ)": 3.58, "r²SCAN-D4": 3.61, "B2GP-PLYP-D3(BJ)": 3.33, "CCSD(T)": 3.05}, {"member": "e⁻ + BMeF → BF + CH3⁻ (X = F)", "ωB97M-V": 2.0, "PBE0-D3(BJ)": 2.47, "r²SCAN-D4": 2.49, "B2GP-PLYP-D3(BJ)": 2.21, "CCSD(T)": 1.93}, {"member": "e⁻ + BMeCl → BCl + CH3⁻ (X = Cl)", "ωB97M-V": 2.65, "PBE0-D3(BJ)": 3.11, "r²SCAN-D4": 3.12, "B2GP-PLYP-D3(BJ)": 2.87, "CCSD(T)": 2.55}, {"member": "e⁻ + BMeBr → BBr + CH3⁻ (X = Br)", "ωB97M-V": 2.75, "PBE0-D3(BJ)": 3.19, "r²SCAN-D4": 3.18, "B2GP-PLYP-D3(BJ)": 2.96, "CCSD(T)": 2.65}, {"member": "e⁻ + BMeI → BI + CH3⁻ (X = I)", "ωB97M-V": 2.92, "PBE0-D3(BJ)": 3.32, "r²SCAN-D4": 3.3, "B2GP-PLYP-D3(BJ)": 3.11, "CCSD(T)": 2.78}, {"member": "e⁻ + BMe(NH2) → B(NH2) + CH3⁻ (X = NH2, amido)", "ωB97M-V": 2.79, "PBE0-D3(BJ)": 3.27, "r²SCAN-D4": 3.27, "B2GP-PLYP-D3(BJ)": 3.02, "CCSD(T)": 2.76}, {"member": "e⁻ + BMe(NMe2) → B(NMe2) + CH3⁻ (X = NMe2, dimethylamido)", "ωB97M-V": 2.76, "PBE0-D3(BJ)": 3.22, "r²SCAN-D4": 3.22, "B2GP-PLYP-D3(BJ)": 2.96, "CCSD(T)": 2.75}, {"member": "e⁻ + BMe(NEtMe) → B(NEtMe) + CH3⁻ (X = NEtMe, ethylmethylamido)", "ωB97M-V": 2.77, "PBE0-D3(BJ)": 3.22, "r²SCAN-D4": 3.21, "B2GP-PLYP-D3(BJ)": 2.97, "CCSD(T)": 2.76}, {"member": "e⁻ + BMe(NEt2) → B(NEt2) + CH3⁻ (X = NEt2, diethylamido)", "ωB97M-V": 2.76, "PBE0-D3(BJ)": 3.21, "r²SCAN-D4": 3.21, "B2GP-PLYP-D3(BJ)": 2.97, "CCSD(T)": 2.75}, {"member": "e⁻ + BMe(OH) → B(OH) + CH3⁻ (X = OH, hydroxo)", "ωB97M-V": 2.22, "PBE0-D3(BJ)": 2.69, "r²SCAN-D4": 2.69, "B2GP-PLYP-D3(BJ)": 2.45, "CCSD(T)": 2.2}, {"member": "e⁻ + BMe(OMe) → B(OMe) + CH3⁻ (X = OMe, methoxo)", "ωB97M-V": 2.23, "PBE0-D3(BJ)": 2.69, "r²SCAN-D4": 2.68, "B2GP-PLYP-D3(BJ)": 2.44, "CCSD(T)": 2.22}, {"member": "e⁻ + BMe(OEt) → B(OEt) + CH3⁻ (X = OEt, ethoxo)", "ωB97M-V": 2.22, "PBE0-D3(BJ)": 2.68, "r²SCAN-D4": 2.68, "B2GP-PLYP-D3(BJ)": 2.43, "CCSD(T)": 2.23}, {"member": "e⁻ + BMe(OiPr) → B(OiPr) + CH3⁻ (X = OiPr, isopropoxo)", "ωB97M-V": 2.22, "PBE0-D3(BJ)": 2.68, "r²SCAN-D4": 2.68, "B2GP-PLYP-D3(BJ)": 2.43, "CCSD(T)": 2.23}, {"member": "e⁻ + BMe(OtBu) → B(OtBu) + CH3⁻ (X = OtBu, tert-butoxo)", "ωB97M-V": 2.17, "PBE0-D3(BJ)": 2.63, "r²SCAN-D4": 2.63, "B2GP-PLYP-D3(BJ)": 2.38, "CCSD(T)": 2.17}], "agreement": {"margin": 0.05, "all methods": {"on_each_member's_sign": {"agree": 16, "disagree": 0}, "on_each_pair's_order": {"agree": 95, "disagree": 0, "too_close_to_tell": 25}}, "PBE0-D3(BJ) against ωB97M-V": {"on_each_member's_sign": {"agree": 16, "disagree": 0}, "on_each_pair's_order": {"agree": 100, "disagree": 0, "too_close_to_tell": 20}, "mean_difference": 0.454, "mean_absolute_difference_as_percent_of_the_mean_size": 17.2, "mean_absolute_difference_in_changes_between_members_as_percent_of_their_mean_size": 3.5}, "r²SCAN-D4 against ωB97M-V": {"on_each_member's_sign": {"agree": 16, "disagree": 0}, "on_each_pair's_order": {"agree": 98, "disagree": 0, "too_close_to_tell": 22}, "mean_difference": 0.463, "mean_absolute_difference_as_percent_of_the_mean_size": 17.5, "mean_absolute_difference_in_changes_between_members_as_percent_of_their_mean_size": 7.2}, "B2GP-PLYP-D3(BJ) against ωB97M-V": {"on_each_member's_sign": {"agree": 16, "disagree": 0}, "on_each_pair's_order": {"agree": 100, "disagree": 0, "too_close_to_tell": 20}, "mean_difference": 0.208, "mean_absolute_difference_as_percent_of_the_mean_size": 7.9, "mean_absolute_difference_in_changes_between_members_as_percent_of_their_mean_size": 2.9}, "CCSD(T) against ωB97M-V": {"on_each_member's_sign": {"agree": 16, "disagree": 0}, "on_each_pair's_order": {"agree": 96, "disagree": 0, "too_close_to_tell": 24}, "mean_difference": -0.0488, "mean_absolute_difference_as_percent_of_the_mean_size": 1.9, "mean_absolute_difference_in_changes_between_members_as_percent_of_their_mean_size": 12.4}}}, {"quantity": "the threshold at 0 K of dissociative ionisation, in eV", "methods_and_checks": ["A threshold is the least energy that an electron has to bring for the parts at rest, with no barrier or resonance calculated, and a negative one means that the step gives out energy. Single points in PySCF, in a triple-zeta basis with diffuse functions (quadruple zeta for CCSD(T)), on ωB97X-D3(BJ) structures, with a shared spin–orbit shift and, unless the value is vertical, zero-point energy. A member may never have been made. Each ion has the lowest form that any start reached. Other isomers weren't searched for, and may lie lower. The check that follows covers only the members that are marked as within it. On 16 measured thresholds of dissociative ionisation (of halomethanes, three hydrides and three carbonyls), ωB97M-V is off by a mean of 0.25 eV (2.1%), which passes the limit of 3% that was set beforehand, as do its trends."], "members": [{"member": "e⁻ + BHMe → BH⁺ + CH3 + 2 e⁻ (X = H)", "ωB97M-V": 13.3, "PBE0-D3(BJ)": 13.42, "r²SCAN-D4": 13.27, "B2GP-PLYP-D3(BJ)": 13.16, "CCSD(T)": 13.21}, {"member": "e⁻ + BMe2 → BMe⁺ + CH3 + 2 e⁻ (X = Me)", "ωB97M-V": 11.91, "PBE0-D3(BJ)": 11.98, "r²SCAN-D4": 11.78, "B2GP-PLYP-D3(BJ)": 11.84, "CCSD(T)": 11.91}, {"member": "e⁻ + BMeEt → BEt⁺ (rearranged) + CH3 + 2 e⁻ (X = Et)", "note": "BEt⁺ has 1 new B–C contact at a bonding distance (1.81 Å). So this value isn't comparable with an intact ion's."}, {"member": "e⁻ + BMeF → BF⁺ + CH3 + 2 e⁻ (X = F)", "ωB97M-V": 13.13, "PBE0-D3(BJ)": 13.24, "r²SCAN-D4": 13.05, "B2GP-PLYP-D3(BJ)": 13.05, "CCSD(T)": 13.09}, {"member": "e⁻ + BMeCl → BCl⁺ + CH3 + 2 e⁻ (X = Cl)", "ωB97M-V": 12.64, "PBE0-D3(BJ)": 12.75, "r²SCAN-D4": 12.54, "B2GP-PLYP-D3(BJ)": 12.56, "CCSD(T)": 12.6}, {"member": "e⁻ + BMeBr → BBr⁺ + CH3 + 2 e⁻ (X = Br)", "ωB97M-V": 12.49, "PBE0-D3(BJ)": 12.57, "r²SCAN-D4": 12.36, "B2GP-PLYP-D3(BJ)": 12.39, "CCSD(T)": 12.42}, {"member": "e⁻ + BMeI → BI⁺ + CH3 + 2 e⁻ (X = I)", "ωB97M-V": 12.25, "PBE0-D3(BJ)": 12.29, "r²SCAN-D4": 12.08, "B2GP-PLYP-D3(BJ)": 12.1, "CCSD(T)": 12.09}, {"member": "e⁻ + BMe(NH2) → B(NH2)⁺ + CH3 + 2 e⁻ (X = NH2, amido)", "ωB97M-V": 11.88, "PBE0-D3(BJ)": 11.97, "r²SCAN-D4": 11.77, "B2GP-PLYP-D3(BJ)": 11.81, "CCSD(T)": 11.89}, {"member": "e⁻ + BMe(NMe2) → B(NMe2)⁺ + CH3 + 2 e⁻ (X = NMe2, dimethylamido)", "ωB97M-V": 11.24, "PBE0-D3(BJ)": 11.31, "r²SCAN-D4": 11.11, "B2GP-PLYP-D3(BJ)": 11.12, "CCSD(T)": 11.23}, {"member": "e⁻ + BMe(NEtMe) → B(NEtMe)⁺ + CH3 + 2 e⁻ (X = NEtMe, ethylmethylamido)", "ωB97M-V": 10.93, "PBE0-D3(BJ)": 10.87, "r²SCAN-D4": 10.71, "B2GP-PLYP-D3(BJ)": 10.88, "CCSD(T)": 10.96}, {"member": "e⁻ + BMe(NEt2) → B(NEt2)⁺ + CH3 + 2 e⁻ (X = NEt2, diethylamido)", "ωB97M-V": 10.83, "PBE0-D3(BJ)": 10.77, "r²SCAN-D4": 10.61, "B2GP-PLYP-D3(BJ)": 10.79, "CCSD(T)": 10.86}, {"member": "e⁻ + BMe(OH) → B(OH)⁺ + CH3 + 2 e⁻ (X = OH, hydroxo)", "ωB97M-V": 12.01, "PBE0-D3(BJ)": 12.1, "r²SCAN-D4": 11.91, "B2GP-PLYP-D3(BJ)": 11.93, "CCSD(T)": 12.01}, {"member": "e⁻ + BMe(OMe) → B(OMe)⁺ + CH3 + 2 e⁻ (X = OMe, methoxo)", "ωB97M-V": 11.34, "PBE0-D3(BJ)": 11.43, "r²SCAN-D4": 11.24, "B2GP-PLYP-D3(BJ)": 11.22, "CCSD(T)": 11.32}, {"member": "e⁻ + BMe(OEt) → B(OEt)⁺ + CH3 + 2 e⁻ (X = OEt, ethoxo)", "ωB97M-V": 11.11, "PBE0-D3(BJ)": 11.2, "r²SCAN-D4": 11.0, "B2GP-PLYP-D3(BJ)": 10.99, "CCSD(T)": 11.11}, {"member": "e⁻ + BMe(OiPr) → B(OiPr)⁺ + CH3 + 2 e⁻ (X = OiPr, isopropoxo)", "ωB97M-V": 10.91, "PBE0-D3(BJ)": 11.0, "r²SCAN-D4": 10.78, "B2GP-PLYP-D3(BJ)": 10.79, "CCSD(T)": 10.93}, {"member": "e⁻ + BMe(OtBu) → B(OtBu)⁺ (as loosely held pieces) + CH3 + 2 e⁻ (X = OtBu, tert-butoxo)", "note": "B(OtBu)⁺ has 1 stretched or broken C–O bond (2.33 Å). Without the long bond, its pieces are BO (Hirshfeld charge +0.15) and C4H9 (Hirshfeld charge +0.85). So this value isn't comparable with an intact ion's.", "ωB97M-V": 10.48, "PBE0-D3(BJ)": 10.59, "r²SCAN-D4": 10.29, "B2GP-PLYP-D3(BJ)": 10.35, "CCSD(T)": 10.53}]}, {"quantity": "the threshold at 0 K of dissociative attachment, with the electron on what remains, in eV", "methods_and_checks": ["A threshold is the least energy that an electron has to bring for the parts at rest, with no barrier or resonance calculated, and a negative one means that the step gives out energy. Single points in PySCF, in a triple-zeta basis with diffuse functions (quadruple zeta for CCSD(T)), on ωB97X-D3(BJ) structures, with a shared spin–orbit shift and, unless the value is vertical, zero-point energy. A member may never have been made. Each ion has the lowest form that any start reached. Other isomers weren't searched for, and may lie lower. Thresholds of attachment aren't checked against measurements."], "members": [{"member": "e⁻ + BHMe → BH⁻ + CH3 (X = H)", "ωB97M-V": 3.43, "PBE0-D3(BJ)": 3.51, "r²SCAN-D4": 3.39, "B2GP-PLYP-D3(BJ)": 3.49, "CCSD(T)": 3.32}, {"member": "e⁻ + BMeCl → BCl⁻ + CH3 (X = Cl)", "ωB97M-V": 2.83, "PBE0-D3(BJ)": 2.92, "r²SCAN-D4": 2.79, "B2GP-PLYP-D3(BJ)": 2.89, "CCSD(T)": 2.73}, {"member": "e⁻ + BMeBr → BBr⁻ + CH3 (X = Br)", "ωB97M-V": 2.66, "PBE0-D3(BJ)": 2.74, "r²SCAN-D4": 2.62, "B2GP-PLYP-D3(BJ)": 2.7, "CCSD(T)": 2.54}, {"member": "e⁻ + BMeI → BI⁻ + CH3 (X = I)", "ωB97M-V": 2.42, "PBE0-D3(BJ)": 2.51, "r²SCAN-D4": 2.38, "B2GP-PLYP-D3(BJ)": 2.47, "CCSD(T)": 2.29}, {"member": "e⁻ + BMe(OEt) → B(OEt)⁻ (as loosely held pieces) + CH3 (X = OEt, ethoxo)", "note": "B(OEt)⁻ has 1 stretched or broken C–O bond (3.29 Å). Without the long bond, its pieces are BO (Hirshfeld charge -0.92) and C2H5 (Hirshfeld charge -0.08). So this value isn't comparable with an intact ion's.", "ωB97M-V": 1.49, "PBE0-D3(BJ)": 1.77, "r²SCAN-D4": 1.5, "B2GP-PLYP-D3(BJ)": 1.5, "CCSD(T)": 1.44}], "agreement": {"margin": 0.05, "all methods": {"on_each_member's_sign": {"agree": 5, "disagree": 0}, "on_each_pair's_order": {"agree": 10, "disagree": 0}}, "PBE0-D3(BJ) against ωB97M-V": {"on_each_member's_sign": {"agree": 5, "disagree": 0}, "on_each_pair's_order": {"agree": 10, "disagree": 0}, "mean_difference": 0.124, "mean_absolute_difference_as_percent_of_the_mean_size": 4.8, "mean_absolute_difference_in_changes_between_members_as_percent_of_their_mean_size": 9.6}, "r²SCAN-D4 against ωB97M-V": {"on_each_member's_sign": {"agree": 5, "disagree": 0}, "on_each_pair's_order": {"agree": 10, "disagree": 0}, "mean_difference": -0.03, "mean_absolute_difference_as_percent_of_the_mean_size": 1.3, "mean_absolute_difference_in_changes_between_members_as_percent_of_their_mean_size": 2.3}, "B2GP-PLYP-D3(BJ) against ωB97M-V": {"on_each_member's_sign": {"agree": 5, "disagree": 0}, "on_each_pair's_order": {"agree": 10, "disagree": 0}, "mean_difference": 0.044, "mean_absolute_difference_as_percent_of_the_mean_size": 1.7, "mean_absolute_difference_in_changes_between_members_as_percent_of_their_mean_size": 2.8}, "CCSD(T) against ωB97M-V": {"on_each_member's_sign": {"agree": 5, "disagree": 0}, "on_each_pair's_order": {"agree": 10, "disagree": 0}, "mean_difference": -0.102, "mean_absolute_difference_as_percent_of_the_mean_size": 4.0, "mean_absolute_difference_in_changes_between_members_as_percent_of_their_mean_size": 4.2}}}]}